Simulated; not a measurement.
{"formula": "Ca4Bi6O13", "space_group": "Amm2", "property": "orbital make-up of the electronic states", "method": {"name": "r²SCAN, with Löwdin's projections of the states", "program": "our DFT code", "known_error": "In our tests on 61 crystals, our DFT code and VASP agreed within 0.05 eV on a centre and 1 point on a share nine times in ten, but another choice of orbitals often changes a share by 10 to 60% of itself, and typically moves a centre by 0.1 eV, or by 0.3 for an early metal's d and 0.7 for a metal's p."}, "notes": ["Our DFT code projects the states on free atoms' orbitals, made orthogonal by Löwdin's method, and our own script averages over energy, so counts and shares are approximate.", "A shell's centre is the mean energy of the middle 80% of its filled states, over all its element's atoms, and its marks are the means around their 10% and 90% points. Its count includes its share of the bonds, so a formally empty shell has one too.", "What a shell has below the lowest energy that is counted, as in the 2s bands of N, O and F, is left out, so its count can be short.", "Energies are from the valence-band top, and states are counted down to −12 eV, or −17 for Bi 6s. A shell may have gaps between its marks, so its centre is a mean and needn't be a level. Weight in a distant band can pull a mark far out, and the centre too.", "The shares of the highest filled and the lowest empty state are means over any states that are degenerate with them. Those within 0.3 eV can differ, since a flatter band nearby can outweigh that state.", "The rest of the states lies in shells that aren't named, such as most elements' outer s, or in no orbital, as between the atoms. Most metals' empty p shells aren't projected on, so their neighbours' counts and shares take in part of that weight.", "The empty d shell of Ca is projected on for the shares, and not for the counts.", "The d shell of Ca is wide enough to take in part of the neighbours' states, so its weight in the filled states can be too high.", "These states are calculated without spin–orbit coupling, which would split Bi 6p.", "The remaining notes are on the crystal's structure and ground state.", "With spin–orbit coupling a gap in r²SCAN is usually too narrow, so it needn't be nearer the real one than the gap without."], "structure": {"cell": {"a": 7.229, "b": 17.473, "c": 5.935}, "sites": [["Ca", "8f", 0.2469, 0.2147, 0], ["Bi", "4c", 0.2723, 0, 0.0707], ["Bi", "4d", 0, 0.1118, 0.5495], ["Bi", "4e", 0.5, 0.1136, 0.558], ["O", "2a", 0, 0, 0.168], ["O", "4d", 0, 0.217, 0.7156], ["O", "4e", 0.5, 0.2203, 0.706], ["O", "8f", 0.2433, 0.1536, 0.3559], ["O", "8f", 0.267, 0.0895, 0.8401]], "relaxed_in": "r²SCAN", "starting_structure": "a calculated one from the Materials Project"}, "values": {"filled_shells": {"Bi 6s": {"electrons_per_atom": 1.6, "centre_eV": -8.27, "lower_mark_eV": -10.2, "upper_mark_eV": -1.1}, "Bi 6p": {"electrons_per_atom": 1.5, "centre_eV": -3.4, "lower_mark_eV": -5.2, "upper_mark_eV": -1.1}, "O 2p": {"electrons_per_atom": 5.1, "centre_eV": -2.23, "lower_mark_eV": -4.6, "upper_mark_eV": -0.8}}, "shares_within_0.3_eV_of_the_valence_band_top_percent": {"O 2p": 73, "Bi 6s": 15, "Bi 6p": 9, "Ca 3d": 2, "the rest": 2}, "shares_within_0.3_eV_of_the_conduction_band_bottom_percent": {"Bi 6p": 61, "O 2p": 17, "Bi 6s": 6, "Ca 3d": 1, "the rest": 15}, "shares_of_the_highest_filled_state_percent": {"O 2p": 80, "Bi 6s": 11, "Bi 6p": 5, "Ca 3d": 1, "the rest": 3}, "shares_of_the_lowest_empty_state_percent": {"Bi 6p": 62, "O 2p": 15, "Bi 6s": 6, "Ca 3d": 1, "the rest": 15}}, "ground_state": {"method": "r²SCAN", "program": "our DFT code", "energy_above_hull_meV_per_atom": 4, "magnetic_order": "none"}, "notes_on_the_results": {"notes": ["The remaining notes are on the crystal's structure and ground state.", "The crystal's relaxation began in space group Pm with 23 atoms in the primitive cell, and ended within 0.03 Å of the higher symmetry of space group Amm2.", "Without spin–orbit coupling, a wide gap in r²SCAN of an oxide of Bi is typically within about 10% of the measured edge of absorption."]}, "run_times": {"this_property": ["Our DFT code, r²SCAN single point with density of states, 2 runs (23 atoms, 100 k-points, 800-point k-mesh for the density of states): 2.5 to 2.8 min each on 16 vCPUs.", "Of these, the runs added for the analysis of the shells used 44 vCPU-minutes.", "Of these, the runs added for the analysis of the band edges used 40 vCPU-minutes."]}}